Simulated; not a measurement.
{"formula": "Ca3PtAl3Ge2", "space_group": "P-62m", "property": "phonon-limited electrical resistivity", "method": {"name": "Harmonic phonons and their coupling to the electrons by linear response in r²SCAN, without spin–orbit coupling, and then the Boltzmann equation, whose result our own script scales to the converged plasma energy", "program": "dft", "known_error": "In our tests it gave 0.35 to 1.6 times the measured resistivities of 37 compounds, and typically 0.85 times."}, "notes": ["The mesh of phonons stands for a supercell 13 Å wide. The electrons' smearing of 0.4 eV, with which the phonons were calculated, can hide a weak charge-density wave. For the sums over the Fermi surface, the phonons and their coupling were interpolated onto a much denser mesh.", "The resistivity that is given without an axis is the inverse of the conductivity's mean over directions, the mean free path is a mean too, and the plasma energy a root mean square.", "Spin–orbit coupling is left out, which may matter with Pt.", "In our tests on 20 superconductors, λ in r²SCAN was typically 1.5 times the value inferred from experiment."], "caution": "Some of these results are doubtful; see the notes after them.", "structure": {"cell": {"a": 6.96, "c": 4.338}, "sites": [["Ca", "3f", 0.4254, 0, 0], ["Pt", "1a", 0, 0, 0], ["Al", "3g", 0.7699, 0, 0.5], ["Ge", "2d", "1/3", "2/3", 0.5]], "relaxed_in": "r²SCAN", "starting_structure": "a calculated one from the Open Quantum Materials Database"}, "values": {"resistivity_300K_microohm_cm": 30, "resistivity_by_axis_300K_microohm_cm": {"a": 28, "c": 38}, "resistivity_rise_300K_percent_per_K": 0.38, "resistivity_77K_microohm_cm": 3.7, "resistivity_of_8nm_wire_along_best_of_three_axes_300K_microohm_cm": 53, "current_weighted_mean_free_path_300K_nm": 10, "drude_lifetime_300K_fs": 15, "electronic_thermal_conductivity_by_wiedemann_franz_300K_W_per_m_K": 24, "plasma_energy_eV": 3.3, "plasma_energy_by_axis_eV": {"a": 3.5, "c": 2.9}, "root_mean_square_fermi_speed_1e6_m_per_s": 0.54, "states_of_both_spins_at_fermi_level_per_eV_per_atom": 0.29, "electron_phonon_coupling_lambda": 0.28, "transport_electron_phonon_coupling": 0.29, "phonon_energy_below_which_half_of_the_transport_coupling_lies_meV": 23, "phonon_energy_below_which_half_of_the_resistivity_at_77K_lies_meV": 18}, "ground_state": {"method": "r²SCAN", "program": "dft", "energy_above_hull_meV_per_atom": 6, "magnetic_order": "none"}, "notes_on_the_results": {"notes": ["The density of states is averaged over much less than 0.1 eV, and a mean over that range differs from it.", "In μΩ cm, the resistivity is 1207 times the transport coupling, λ_tr, over the square of the plasma energy in eV, times 0.93 for how fully 300 K excites the phonons, and times 1.03 for the rest: the current favours the states that scatter least, and the bands change within kT of the Fermi level. The rise with temperature and the value at 77 K are by Ziman's formula, which at 77 K lay 10 to 80% above the full Boltzmann equation in our tests.", "The wire is a square one along a, the best of three directions at right angles, whose walls scatter every electron diffusely. Wires in other directions may differ: in our two tests on cubic metals, they gave up to 7% more in NiAl, and about twice as much in ReO₃.", "The mean free path isn't scaled to the converged plasma energy, and its convergence with the mesh for the Fermi surface wasn't checked. With an eighth of the points on the mesh for the Fermi surface, the resistivity comes out within 1%, and the wire's differs by under 1%. The density of states on the mesh for the Fermi surface is 4% below the converged one, so λ is probably about as much too low. The figure that is given for the states at the Fermi level is the converged one, and not the mesh's. The phonons' own mesh wasn't refined. At q = (0, 0, 0.5) and q = (0.5, 0, 0.5) in the reciprocal axes of the cell that is given, where a distortion would double the primitive cell, the phonons are merely interpolated, so an instability there could be missed."]}, "run_times": {"this_property": ["r²SCAN single point, 2 runs (9 atoms): 11 s (96 k-points) and 30 s (588 k-points) on 4 vCPUs (Intel Xeon).", "r²SCAN relaxation (9 atoms, 243 k-points, 4 steps): 23 s on 4 vCPUs (Intel Xeon).", "r²SCAN DFPT electron–phonon coupling with its ground state, Boltzmann resistivity and Eliashberg equations (9 atoms, 324 k-points, 12-point q-mesh, 6,144-point fine k- and q-mesh): 7.7 min on 60 vCPUs (Intel Xeon).", "Together these used 7.8 vCPU-hours."]}}